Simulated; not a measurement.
{"formula": "Ba2ZnBi5", "space_group": "I4mm", "property": "orbital make-up of the electronic states", "method": {"name": "r²SCAN+rVV10, with Löwdin's projections of the states", "program": "our DFT code", "known_error": "In our tests on 61 crystals, our DFT code and VASP agreed within 0.05 eV on a centre and 1 point on a share nine times in ten, but another choice of orbitals often changes a share by 10 to 60% of itself, and typically moves a centre by 0.1 eV, or by 0.3 for an early metal's d and 0.7 for a metal's p."}, "notes": ["Our DFT code projects the states on free atoms' orbitals, made orthogonal by Löwdin's method, and our own script averages over energy, so counts and shares are approximate.", "A shell's centre is the mean energy of the middle 80% of its filled states, over all its element's atoms, and its marks are the means around their 10% and 90% points. Its count includes its share of the bonds, so a formally empty shell has one too.", "In our tests against measurement (in arXiv:1505.05245 and arXiv:2007.11150), r²SCAN put the d states of Zn and Cd 1.6 to 3.2 eV too high.", "Energies are from the Fermi level, and states are counted down to −17 eV. A shell may have gaps between its marks, so its centre is a mean and needn't be a level. Weight in a distant band can pull a mark far out, and the centre too.", "Densities of states are of both spins, and are converged to about 5%, except beside narrow peaks and in dips. Those at the Fermi level are averaged over about 0.1 eV, so beside a steep edge they take in its tail.", "The rest of the states lies in shells that aren't named, such as most elements' outer s, or in no orbital, as between the atoms. Most metals' empty p shells aren't projected on, so their neighbours' counts and shares take in part of that weight.", "The empty d shell of Ba is projected on for the shares, and not for the counts.", "The d shell of Ba is wide enough to take in part of the neighbours' states, so its weight at the Fermi level can be too high.", "These states are calculated without spin–orbit coupling, which would split Ba 5p and Bi 6p."], "values": {"filled_shells": {"Ba 5p": {"electrons_per_atom": 6.0, "centre_eV": -13.82, "lower_mark_eV": -14.0, "upper_mark_eV": -13.1}, "Zn 3d": {"electrons_per_atom": 10.0, "centre_eV": -7.54, "lower_mark_eV": -7.6, "upper_mark_eV": -7.5}, "Bi 6s": {"electrons_per_atom": 1.9, "centre_eV": -10.71, "lower_mark_eV": -12.0, "upper_mark_eV": -7.3}, "Bi 6p": {"electrons_per_atom": 3.7, "centre_eV": -2.24, "lower_mark_eV": -5.4, "upper_mark_eV": -0.5}}, "states_at_the_fermi_level_per_eV_per_atom": 0.43, "mean_states_per_eV_per_atom_in_ranges_from_the_fermi_level": {"−1.5 to 0 eV": 0.57, "−0.3 to 0 eV": 0.52, "0 to 0.3 eV": 0.42, "0 to 1.5 eV": 0.47}, "shares_at_the_fermi_level_percent": {"Bi 6p": 72, "Ba 5d": 16, "Bi 6s": 4, "the rest": 7}, "states_at_the_fermi_level_per_eV_per_atom_of_its_element": {"Ba 5d": 0.28, "Zn 3d": 0.008, "Bi 6s": 0.029, "Bi 6p": 0.49}}, "structure": {"cell": {"a": 7.257, "c": 10.366}, "sites": [["Ba", "4b", 0, 0.5, 0], ["Zn", "2a", 0, 0, 0.1728], ["Bi", "2a", 0, 0, 0.4849], ["Bi", "8c", 0.2336, 0.2336, 0.749]], "relaxed_in": "r²SCAN+rVV10", "starting_structure": "a calculated one from the Alexandria database"}, "ground_state": {"method": "r²SCAN+rVV10", "program": "our DFT code", "energy_above_hull_meV_per_atom": 118, "magnetic_order": "none"}, "notes_on_the_results": {"notes": ["Within 1.5 eV of the Fermi level the density of states, per eV and atom and averaged over about 0.1 eV, is highest (0.65) at −1.35 eV. Within 1.5 eV of the Fermi level it is lowest (0.33) at the lower end of that range.", "The remaining notes are on the crystal's structure and ground state.", "Spin–orbit coupling takes the ground state's density of states at the Fermi level from 0.43 to 0.58 per eV per atom."]}, "run_times": {"this_property": ["Our DFT code, r²SCAN+rVV10 single point with density of states, 2 runs (8 atoms, 7×7×7 k-mesh, 13×13×13 k-mesh for the density of states): 50 to 60 s each on 16 vCPUs (AMD EPYC).", "Of these, the runs added for the analysis of the shells (methods run: r²SCAN+rVV10) used 16 vCPU-minutes.", "Of these, the runs added for the analysis of the Fermi level (methods run: r²SCAN+rVV10) used 13 vCPU-minutes.", "A calculation may also rest on runs that weren't added for it."]}}